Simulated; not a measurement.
{"formula": "C8H4O4Sn", "space_group": "C2", "property": "Pockels effect", "method": {"name": "r²SCAN perturbation theory for χ⁽²⁾, the Raman tensors and the Born charges, and r²SCAN+rVV10 finite displacements for the vibrations at Γ, in a clamped cell at 0 K and at low optical frequency", "program": "The DFT code, with our own scripts for combining those by Veithen, Gonze and Ghosez's formula", "known_error": "In our tests on ten bulk crystals with gaps over 1.5 eV in r²SCAN, a main entry was typically 16% from the measured one and 0.6 to 1.3 times it, but three or four times off against films of AlN and GaN, and other entries were rougher."}, "notes": ["r is in Voigt's notation, with x along a, y along b and z normal to both. Symmetry gives the entries that aren't listed, and all change sign in the inverted crystal.", "Each largest value is over all polarisations of the light and directions of the field. The field's sense, which isn't given, is the one that makes r positive, and its parts' signs follow that.", "A field E changes the refractive index n by −n³rE/2.", "The groups that contain hydrogen are held in one orientation here. In a real crystal such groups often turn or are disordered, which can average their share of the effect away.", "The electrons' and the ions' parts are given for the six largest entries only.", "Where a cation has a lone pair, as Pb, Bi and Sn can, r²SCAN can greatly overstate the polar distortion, as it did in PbTiO₃ and Sn₂P₂S₆.", "The values leave out spin–orbit coupling.", "The remaining notes are on the crystal's structure and ground state.", "The gap in r²SCAN+rVV10 is typically 20 to 30% too narrow, by our tests."], "caution": "Some of these results are doubtful; see the notes after them.", "values": {"largest_r_pm_per_V": 3.65, "largest_n3r_pm_per_V": 21.7, "largest_n3r_over_the_permittivity_along_the_field_pm_per_V": 3.1, "of_the_largest_r": {"light_polarised": "at θ = 68° from z and φ = 132° from x", "field": "at θ = 88° from z and φ = 171° from x", "electrons_part_pm_per_V": 0.54, "ions_part_pm_per_V": 3.11, "clamped_permittivity_along_the_field": 7.23, "vibrations_that_give_most": [{"frequency_cm-1": 77, "part_pm_per_V": 1.11, "kinetic_energy": "68% on Sn and 25% on O"}, {"frequency_cm-1": 49, "part_pm_per_V": 0.82, "kinetic_energy": "46% on C and 45% on O"}, {"frequency_cm-1": 148, "part_pm_per_V": 0.5, "kinetic_energy": "45% on O, 38% on Sn and 16% on C"}]}, "of_the_largest_n3r": {"light_polarised": "at θ = 74° from z and φ = 138° from x", "field": "at θ = 87° from z and φ = 168° from x", "refractive_index": 1.826, "r_pm_per_V": 3.56, "electrons_part_pm_per_V": 0.5, "ions_part_pm_per_V": 3.06, "vibrations_that_give_most": [{"frequency_cm-1": 77, "part_pm_per_V": 1.17, "kinetic_energy": "68% on Sn and 25% on O"}, {"frequency_cm-1": 49, "part_pm_per_V": 0.78, "kinetic_energy": "46% on C and 45% on O"}]}, "of_the_largest_n3r_over_the_permittivity": {"light_polarised": "at θ = 75° from z and φ = 142° from x", "field": "at θ = 78° from z and φ = 150° from x", "refractive_index": 1.838, "r_pm_per_V": 3.29, "electrons_part_pm_per_V": 0.37, "ions_part_pm_per_V": 2.92, "clamped_permittivity_along_the_field": 6.59, "vibrations_that_give_most": [{"frequency_cm-1": 77, "part_pm_per_V": 0.99, "kinetic_energy": "68% on Sn and 25% on O"}, {"frequency_cm-1": 49, "part_pm_per_V": 0.67, "kinetic_energy": "46% on C and 45% on O"}]}, "r_pm_per_V": {"r61": 3.07, "r41": -1.89, "r12": 1.08, "r52": -1.07, "r32": -0.63, "r43": -0.56, "r22": -0.5, "r63": -0.44}, "electrons_parts_pm_per_V": {"r61": 0.46, "r41": -0.46, "r12": 0.38, "r52": -0.31, "r32": -0.94, "r43": -1.0}, "ions_parts_pm_per_V": {"r61": 2.61, "r41": -1.42, "r12": 0.7, "r52": -0.76, "r32": 0.3, "r43": 0.45}, "refractive_indices_for_light_polarised": {"along b": 1.744, "at θ = 17° from z and φ = 180° from x": 1.763, "at θ = 73° from z and φ = 0° from x": 1.98}}, "structure": {"cell": {"a": 14.114, "b": 4.783, "c": 12.671, "beta": 118.56}, "sites": [["Sn", "4c", 0.1362, -0.0147, 0.045], ["H", "4c", 0.0849, 0.0389, 0.6417], ["H", "4c", 0.0999, 0.2273, 0.473], ["H", "4c", 0.2079, 0.6442, 0.296], ["H", "4c", 0.247, 0.0349, 0.4395], ["C", "4c", 0.0199, 0.3993, 0.1557], ["C", "4c", 0.02, 0.9506, 0.6536], ["C", "4c", 0.0401, 0.6277, 0.244], ["C", "4c", 0.0428, 0.739, 0.7377], ["C", "4c", 0.0839, 0.057, 0.4101], ["C", "4c", 0.1445, 0.7332, 0.3102], ["C", "4c", 0.1572, 0.6424, 0.8043], ["C", "4c", 0.1663, 0.9492, 0.3916], ["O", "4c", 0.0736, 0.2927, 0.8946], ["O", "4c", 0.0969, 0.3326, 0.1366], ["O", "4c", 0.1935, 0.4832, 0.7549], ["O", "4c", 0.2189, 0.742, 0.9101]], "relaxed_in": "r²SCAN+rVV10", "starting_structure": "a measured one from the Crystallography Open Database"}, "ground_state": {"method": "r²SCAN+rVV10", "program": "dft", "energy_above_hull_meV_per_atom": 233, "magnetic_order": "none"}, "notes_on_the_results": {"notes": ["The electrons' response keeps r²SCAN's own gap, which is about 2.7 eV on its k-mesh, though a mesh can miss the band edges. The cell is clamped, as above its acoustic resonances, so the part that a piezoelectric strain adds is left out.", "With the force constants stiffer by an assumed error of 0.06 eV/Å², the largest r would be about 3.18 pm/V. With them as much softer, it could change far more.", "With the force constants stiffer by an assumed error of 0.06 eV/Å², the r in the largest n³r would be about 3.13 pm/V. With them as much softer, it could change far more.", "With the force constants stiffer by an assumed error of 0.06 eV/Å², the r in the largest n³r over the permittivity would be about 2.92 pm/V. With them as much softer, it could change far more."]}, "run_times": {"this_property": ["r²SCAN DFPT Raman tensors and χ⁽²⁾ with their ground state (34 atoms, 50 k-points, further k-points of its own for the field's response): 2.4 min on 16 vCPUs (AMD EPYC).", "r²SCAN+rVV10 finite-difference Γ-point phonons with their ground state (34 atoms, 48 k-points): 7.3 min on 16 vCPUs (AMD EPYC).", "r²SCAN DFPT permittivity and Born charges with their ground state (34 atoms, 48 k-points, further k-points of its own for the field's response): 14 s on 16 vCPUs (AMD EPYC).", "Together these used 2.6 vCPU-hours."]}}